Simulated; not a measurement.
{"material": "amorphous Si₇₆Na₂₄ oxide", "nominal_atomic_percent": {"Na": 9.09, "O": 62.12, "Si": 28.79}, "how_its_cells_were_made": "The learned potential PET-MAD-S 1.6 cooled 6 melts of about 100 atoms (starting temperature 3600 to 4400 K) at 79 to 96 K/ps, with its pressure corrected to DFT's, to 45% of their starting temperature, and then to 300 K in a few ps. VASP, in r²SCAN+rVV10 without spin, then relaxed each glass's atoms and volume at 0 K. Springs kept the hot anions from pairing. So fast a quench leaves more disorder than a real glass has, and the composition may really crystallise or unmix.", "cell": "Number 4 of 6. One cell's values scatter about the glass's.", "atoms_in_the_cell": {"Na": 8, "O": 62, "Si": 29}, "structure": {"method": "A learned potential's quench, last relaxed in r²SCAN+rVV10 by our DFT code.", "cubic_cell_side_angstrom": 11.481, "positions_angstrom": {"Na": [[5.51, 2.29, 6.27], [6.94, 8.44, 4.9], [9.67, 4.16, 9.03], [11.14, 9.24, 4.99], [6.52, 4.32, 8.61], [8.83, 2.3, 4.78], [6.1, 10.01, 1.52], [8.27, 1.61, 1.39]], "O": [[1.52, 5.71, 10.39], [5.52, 7.3, 2.52], [9.87, 0.8, 6.64], [11.15, 2.49, 5.27], [6.55, 5.06, 3.46], [10.04, 7.23, 6.52], [4.65, 5.15, 1.61], [7.67, 7.93, 7.24], [2.55, 1.72, 5.04], [4.56, 8.73, 4.36], [9.89, 9.83, 2.91], [1.08, 3.25, 9.88], [5.28, 2.78, 0.86], [9.38, 6.09, 11.12], [7.82, 4.07, 10.41], [0.45, 1.92, 7.68], [3.3, 6.03, 6.86], [7.17, 5.79, 1.0], [3.15, 8.72, 6.6], [7.32, 0.15, 6.89], [11.16, 7.58, 9.95], [1.93, 7.53, 8.56], [8.03, 6.24, 5.24], [8.47, 5.4, 7.76], [1.98, 0.62, 3.02], [1.7, 1.01, 0.54], [4.19, 0.54, 1.45], [0.44, 8.62, 1.95], [9.75, 8.58, 0.52], [8.98, 10.24, 5.24], [4.63, 1.12, 10.44], [3.52, 3.06, 2.81], [2.83, 7.84, 2.56], [2.86, 3.82, 0.31], [0.1, 0.89, 10.07], [8.59, 8.21, 9.73], [6.67, 0.46, 0.56], [0.74, 0.08, 5.6], [0.12, 5.71, 8.08], [2.51, 10.11, 1.43], [4.89, 0.28, 8.0], [4.78, 2.87, 8.34], [0.32, 4.31, 0.72], [8.74, 0.71, 3.37], [2.62, 1.26, 8.92], [1.68, 9.85, 3.99], [3.94, 3.85, 5.33], [9.17, 10.02, 7.85], [7.27, 3.54, 5.52], [11.04, 5.06, 5.47], [3.49, 11.01, 5.27], [6.71, 9.85, 8.73], [11.03, 10.85, 0.71], [1.08, 7.18, 6.09], [5.53, 9.82, 6.4], [7.27, 9.85, 3.29], [3.78, 6.22, 4.28], [9.14, 4.01, 1.19], [10.75, 3.72, 3.1], [10.72, 1.95, 0.97], [1.61, 4.07, 4.24], [5.71, 5.63, 5.97]], "Si": [[6.95, 5.0, 5.05], [4.25, 1.52, 8.93], [2.64, 0.23, 1.61], [9.72, 7.61, 10.72], [11.39, 1.28, 6.31], [1.49, 4.25, 11.08], [10.64, 3.51, 1.49], [2.09, 0.1, 4.59], [4.06, 3.68, 1.4], [8.59, 10.64, 3.6], [5.31, 1.2, 0.41], [0.12, 0.79, 0.21], [0.8, 6.63, 9.29], [0.05, 3.86, 4.51], [10.62, 9.5, 1.52], [1.13, 1.79, 9.15], [2.41, 7.38, 7.02], [4.12, 9.6, 5.65], [8.84, 11.04, 6.63], [4.15, 7.5, 3.39], [11.31, 6.24, 6.54], [8.53, 6.6, 6.77], [6.07, 10.8, 7.58], [1.85, 9.13, 2.54], [8.29, 4.95, 0.12], [6.04, 5.79, 2.13], [4.16, 5.42, 5.64], [8.05, 8.97, 8.43], [2.9, 3.09, 4.31]]}}, "density": {"method": "The volume that VASP's r²SCAN+rVV10 gave after the learned potential's quench.", "known_error": "It was 4% from the measured density (root mean square) in 45 oxide glasses and dense films.", "g_per_cm3": 2.18}, "thermal_conductivity": {"method": "Calculated by the harmonic theory of Allen and Feldman, in r²SCAN+rVV10 without spin, by our plane-wave PAW DFT code. That relaxed the cell's atoms again at its volume, to 0.003 eV/Å, and found its force constants by perturbation theory, at 500 eV and Γ. They were interpolated to 4×4×4 wavevectors, with the long-ranged forces of the Born charges. A mode's diffusivity sums its couplings to the others by the heat flux, and we gave that sum's delta function a Gaussian's standard deviation of 1.4 meV, which is four spacings of the lower half of the modes. The modes have Bose–Einstein statistics, and the structure is frozen at every temperature. Anharmonicity, the long free paths of sound waves, any electrons' heat and a film's interfaces are left out.", "known_error": "It usually reads low, and it failed its check on films. For about 55 bulk oxide glasses at room temperature, it gave a median 0.8 of the measured value, and 0.65 to 1.1 for eight in ten. About a quarter of those were measured as diffusivities, which we multiplied by our own heat capacities. For 19 oxide and nitride films the median was 0.8 too, but that range was 0.5 to 1.6, and it predicted the changes between one laboratory's films no better than assuming none. In–Zn and In–Ga–Zn oxides read 0.45 to 0.75, and no oxide of Hf or Zr could be checked. Other temperatures are nearly unchecked, and the cold values can be much lower still, as Si₃N₄'s was at 100 K.", "at_300_k_w_per_m_k": 0.87, "along_x_y_and_z_at_300_k_w_per_m_k": [0.893, 0.764, 0.954], "by_temperature_w_per_m_k": {"100 K": 0.45, "150 K": 0.616, "200 K": 0.729, "250 K": 0.81, "300 K": 0.87, "400 K": 0.952, "500 K": 1.0, "600 K": 1.04}}, "dielectric_response": {"method": "Perturbation theory in r²SCAN+rVV10 by our DFT code, on a shifted 2×2×2 mesh, with the ions' part from the harmonic modes at Γ. One soft mode can dominate that part in a cell.", "known_error": "These weren't themselves checked against measurements. In 356 oxide cells both constants were a median 2% above those of a method in VASP, whose static constant erred by about 25% against measured oxides. That one was 1.6 to 1.8 times too high for five of nine films with much La or Zr, and only 0.4 to 0.6 of the four highest measured constants, those of Nb₂O₅, SrTa₂O₆, LaLuO₃ and a bismuth borate.", "electronic_dielectric_constant": 2.12, "static_dielectric_constant": 4.66, "mean_born_charges_e": {"Na": 1.06, "O": -1.61, "Si": 3.14}}, "run_times": ["r²SCAN+rVV10 relaxation, perturbation theory with a field and Allen–Feldman sums in our DFT code (99 atoms): 423 s on 16 vCPUs (AMD EPYC)."]}